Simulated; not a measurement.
{"formula": "C9H8Br2O3", "space_group": "P2_1", "property": "spin–orbit splittings at the band edges", "method": {"name": "r²SCAN with spin–orbit coupling", "program": "dft", "known_error": "In our tests on 11 semiconductors with no atom heavier than tellurium, r²SCAN's split-off energies were typically 5% under the measured ones (in Carrier and Wei, arXiv:cond-mat/0403409), while its gaps are usually too narrow, and its spin splittings have had only one test against measurement (Sakano et al., arXiv:1205.3005)."}, "notes": ["The bands, and so the gap, were made self-consistent with spin–orbit coupling, with no atom moved.", "Coordinates of k are in the reciprocal axes of the conventional cell.", "The remaining notes are on the crystal's structure and ground state.", "In a crystal of molecules, the gap in r²SCAN+rVV10 was typically 35 to 45% narrower than by G₀W₀ in our tests."], "values": {"r²SCAN_gap_without_the_coupling_eV": 2.33, "r²SCAN_gap_with_the_coupling_eV": 2.32, "valence_top_at": "near k = (0.5, 0, −0.42)", "conduction_bottom_at": "Γ", "valence_spin_splitting_meV": 6, "valence_spin_splitting_coefficient_α_eV_Å": 0.06, "conduction_spin_splitting_meV": 0, "conduction_spin_splitting_coefficient_α_eV_Å": "under 0.05"}, "structure": {"cell": {"a": 6.881, "b": 8.096, "c": 8.583, "beta": 98.11}, "sites": [["C", "2a", 0.0018, 0, 0.3817], ["C", "2a", 0.1645, 0.0937, 0.3262], ["C", "2a", 0.1846, 0.255, 0.305], ["C", "2a", 0.2697, 0.0949, 0.9897], ["C", "2a", 0.2842, 0.9677, 0.0923], ["C", "2a", 0.2977, 0.267, 0.0472], ["C", "2a", 0.3399, 0.0069, 0.2682], ["C", "2a", 0.3644, 0.2799, 0.2248], ["C", "2a", 0.4287, 0.8673, 0.3703], ["H", "2a", 0.0719, 0.4261, 0.7167], ["H", "2a", 0.061, 0.9098, 0.4716], ["H", "2a", 0.0853, 0.3529, 0.3255], ["H", "2a", 0.2513, 0.6155, 0.6302], ["H", "2a", 0.3251, 0.7659, 0.3739], ["H", "2a", 0.4485, 0.3929, 0.2513], ["H", "2a", 0.4397, 0.3208, 0.6723], ["H", "2a", 0.4686, 0.9154, 0.4891], ["O", "2a", 0.1329, 0.6043, 0.555], ["O", "2a", 0.2613, 0.3876, 0.9639], ["O", "2a", 0.4815, 0.1388, 0.2727], ["Br", "2a", 0.1981, 0.0732, 0.7706], ["Br", "2a", 0.2397, 0.7478, 0.0316]], "relaxed_in": "r²SCAN+rVV10", "starting_structure": "a measured one from the Crystallography Open Database"}, "ground_state": {"method": "r²SCAN+rVV10", "program": "dft", "energy_above_hull_meV_per_atom": 345, "magnetic_order": "none"}, "notes_on_the_results": {"notes": ["Without the coupling, neither edge is a threefold level that lies clear of the other bands, so no split-off energy is given.", "Spins at the valence edge: the band's two branches lie 6.3 meV apart. The edge lies 0.062 Å⁻¹ from the zone-boundary point k = (0.5, 0, −0.5), where time reversal makes them meet, and under 1 meV higher than the band there. Near that point they part by 2αk, with a linear coefficient α of 0.06 eV Å roughly along [2 0 3] and next to nothing across it. The spins keep mostly to one axis, roughly along [0 0 1]. Their component along it makes up 99% of their squared length, with each direction of k weighted by its splitting squared. Rashba's pattern makes up 11% of the spins' squared length, with the same weights.", "Spins at the conduction edge: the band's two branches lie within 1 meV of each other. Near Γ they have no splitting that is linear in k, or one with a coefficient under 0.05 eV Å."]}, "run_times": {"this_property": ["r²SCAN single point, 2 runs (44 atoms): 12 s (24 k-points) and 18 s (90 k-points) on 16 vCPUs.", "r²SCAN single point with band energies, 3 runs (44 atoms, 24 k-points): from 10 s (bands at 10 k-points) to 23 s (bands at 73 k-points) on 16 vCPUs (AMD EPYC), summing to 49 s.", "r²SCAN+SOC single point with band energies (44 atoms, 24 k-points, with a search for the band edges over many further k-points): 84 s on 16 vCPUs (AMD EPYC).", "Together these used 43 vCPU-minutes."]}}